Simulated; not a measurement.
{"formula": "LaNiO2", "space_group": "P4/mmm", "property": "the elastic constants, and the bulk, shear and Young's moduli", "method": {"name": "small strains, starting from the crystal as relaxed in r²SCAN+rVV10", "program": "our DFT code", "run_in": "r²SCAN+rVV10", "as_run": ["Our DFT code strained the relaxed crystal, in r²SCAN+rVV10."], "in_general": "The cell is strained slightly along each independent direction, its atoms are relaxed, and the elastic constants are read from the stresses, in the ground state's own method and magnetic order. The moduli are Hill's means for a dense polycrystal at 0 K. They say how a perfect crystal gives at first, and nothing of when it yields or breaks. Our DFT code, VASP or ABINIT gives the forces and stresses, and our own scripts fit the constants to them. Outside our DFT code they also relax the atoms, and they correct VASP's stress for its cutoff.", "caveats": ["The ground state's runs didn't search the filling of the open d or f shell, so a state of lower energy, perhaps with a gap, may have been missed."]}, "notes": ["Our DFT code strained the relaxed crystal, in r²SCAN+rVV10."], "structure": {"cell": {"a": 3.944, "c": 3.343}, "sites": [["La", "1a", 0, 0, 0], ["Ni", "1d", 0.5, 0.5, 0.5], ["O", "2e", 0, 0.5, 0.5]], "relaxed_in": "r²SCAN+rVV10", "starting_structure": "a calculated one from the Materials Project"}, "values": {"bulk_modulus_in_GPa": 165, "shear_modulus_in_GPa": 76, "Young's_modulus_in_GPa": 199}, "notes_on_the_results": {"notes": ["Elastic constants in GPa (atoms relaxed under strains of about 2%, x along a and y in the plane of a and b): C₁₁ = 334, C₁₂ = 144, C₁₃ = 72.9, C₃₃ = 265, C₄₄ = 50.6, C₆₆ = 91.1.", "A polycrystal, by Hill's mean: bulk modulus 165 GPa, shear modulus 76.5 GPa, Young's modulus 199 GPa, Poisson's ratio 0.30."]}, "run_times": {"this_calculation": ["Our DFT code, r²SCAN+rVV10 relaxation in a fixed cell for the elastic constants, 5 runs (8 atoms, 2,880 k-points, spin-polarised, 1 step): 35 s to 2.7 min each on 16 vCPUs, summing to 9.3 min."]}}